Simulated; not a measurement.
{"material": "amorphous Ti₀.₇Al₀.₃O₁.₈₅ on InGaP₂", "family": "amorphous insulators on silicon, germanium and other cubic channels", "design": {"channel": "InGaP2", "host": "Ti", "guest": "Al", "share": 0.3, "nitrogen": 0}, "what": "one cell of amorphous Ti₀.₇Al₀.₃O₁.₈₅", "formula": "Al12Ti28O74", "method": "Quenched from the melt with the learned potential PET-MAD, which also gave the vibrations, and relaxed with its cell in r²SCAN (our DFT code). The gap with vibrations is from one snapshot, so its difference from the gap at rest is noisy. A gap is at Γ. It passes over one filled level for every 20 anions, and up to as many empty ones that are spread over fewer than ten atoms. The number of empty levels that are passed over is 0 in r²SCAN, 0 in HSE06, and in dielectric-dependent PBE0 0 at rest and 1 in the snapshot. So those four gaps may not all end on the same level. With no empty level passed over in each, and the same filled ones, the gaps would be 3.36, 4.55, 5.43 and 5.03 eV. Our DFT code is version 0.2.0, and VASP is version 6.6.1, in our patched build r10. PET-MAD gives forces in two ways, as the gradient of its energy and by a quicker direct prediction, which needn't agree with it. This cell was quenched with the gradient, and the glasses in the method's own check against measurements with the direct forces. The optical permittivity is from r²SCAN in VASP.", "check_against_measurements": {"summary": "This method failed its check, against internal photoemission from one group on 12 channels and photoemission from seven groups on silicon. Between channels, a change in the insulator's conduction edge over the channel's valence edge was 0.68 eV off (root mean square), where 0.5 was allowed and predicting no change gives 0.70. A change of insulator was 0.69 eV off for electrons, against 0.64, and 0.87 for holes, against 0.92. Without silica, both were about twice as far off as predicting no change. Against internal photoemission, the conduction edges of insulators other than silica lay 0.5 eV too low on silicon, on average, and 0.5 eV too high on germanium. Barriers for holes were 0.7 eV too high on average, and Al₂O₃'s and HfO₂'s on silicon 0.9 to 2.3 eV too high. Nine of the alloy channels weren't compared, SiGe among them. The channel's gap, which the barrier for electrons subtracts, is unchecked, as are the density, the permittivity and the bonds.", "properties": {}}, "caveats": ["By our own rule, a cell is partly crystallised if its cations' strongest Bragg peak is over half a perfect crystal's. Glassy ones have 0.15 to 0.4 of it, and some lie between.", "The hybrid's gaps of these glasses can miss those of real films by about 2 eV either way. Silica's is 9.9 eV against a measured 8.9 (Afanas'ev and Stesmans, 2000)."], "quench_ps": 14.1, "partly_crystallised": false, "density_g_cm3": 3.069, "optical_permittivity_zz": 3.829, "gap_ev": {"r2scan": 3.356, "hse06": 4.547, "dielectric_dependent_pbe0": 5.429, "dielectric_dependent_pbe0_with_vibrations": 5.105}, "cations": {"Al": {"anions_around": 4.5, "median_bond_angstrom": 1.804}, "Ti": {"anions_around": 5.071, "median_bond_angstrom": 1.904}}, "largest_force_left_ev_angstrom": 0.053, "structure_from_learned_potential": {"lattice_angstrom": [[11.622, 0.0, 0.0], [0.0, 11.622, 0.0], [0.0, 0.0, 11.622]], "sites_fractional": [["Al", 0.8722, 0.2439, 0.3156], ["O", 0.6714, 0.3761, 0.5556], ["O", 0.4282, 0.385, 0.5897], ["O", 0.7788, 0.8535, 0.7369], ["O", 0.9182, 0.9531, 0.5199], ["O", 0.122, 0.9267, 0.6237], ["Al", 0.8288, 0.9899, 0.8137], ["Al", 0.4774, 0.1538, 0.0182], ["O", 0.8132, 0.8116, 0.0888], ["Ti", 0.3312, 0.5515, 0.8503], ["O", 0.3244, 0.1351, 0.0118], ["O", 0.4413, 0.921, 0.6565], ["Ti", 0.0396, 0.1331, 0.1234], ["Ti", 0.6978, 0.7271, 0.7899], ["O", 0.8098, 0.6411, 0.9005], ["O", 0.5014, 0.1813, 0.1748], ["O", 0.2442, 0.0199, 0.8079], ["Ti", 0.9991, 0.033, 0.6515], ["O", 0.8702, 0.0928, 0.3191], ["O", 0.8776, 0.2872, 0.4603], ["Ti", 0.2687, 0.2961, 0.0232], ["Al", 0.2249, 0.664, 0.1023], ["O", 0.827, 0.5341, 0.4693], ["O", 0.839, 0.5295, 0.1284], ["Al", 0.2127, 0.1777, 0.479], ["Ti", 0.6093, 0.9069, 0.0124], ["O", 0.6251, 0.4051, 0.094], ["O", 0.0208, 0.6452, 0.039], ["O", 0.8174, 0.0656, 0.6722], ["O", 0.9773, 0.4663, 0.6066], ["O", 0.2813, 0.7996, 0.5909], ["O", 0.7462, 0.3194, 0.2591], ["O", 0.7326, 0.9787, 0.9278], ["O", 0.3699, 0.6287, 0.1546], ["Ti", 0.0899, 0.5044, 0.96], ["Ti", 0.0964, 0.5458, 0.6865], ["O", 0.534, 0.822, 0.1332], ["O", 0.2232, 0.4111, 0.923], ["O", 0.9973, 0.6835, 0.5034], ["Ti", 0.3357, 0.4902, 0.2337], ["Ti", 0.8247, 0.9534, 0.1662], ["O", 0.7629, 0.5795, 0.6917], ["Ti", 0.5418, 0.2912, 0.5424], ["O", 0.1705, 0.5636, 0.2023], ["O", 0.2498, 0.4966, 0.7173], ["O", 0.8209, 0.2744, 0.0477], ["Ti", 0.8656, 0.6682, 0.0472], ["Al", 0.7745, 0.393, 0.1247], ["O", 0.4289, 0.3046, 0.9842], ["O", 0.69, 0.0194, 0.1325], ["Al", 0.0068, 0.5344, 0.4724], ["Ti", 0.1289, 0.7815, 0.5624], ["Ti", 0.8272, 0.3931, 0.5532], ["Ti", 0.8238, 0.4894, 0.802], ["O", 0.1564, 0.553, 0.5303], ["Ti", 0.4047, 0.797, 0.2094], ["O", 0.7854, 0.7666, 0.489], ["O", 0.0775, 0.8511, 0.4053], ["Ti", 0.0146, 0.529, 0.2061], ["Ti", 0.5732, 0.3078, 0.2465], ["Al", 0.2013, 0.9449, 0.1725], ["O", 0.1399, 0.9864, 0.0437], ["Ti", 0.2792, 0.9682, 0.667], ["O", 0.2888, 0.0905, 0.5788], ["O", 0.2876, 0.1661, 0.3472], ["O", 0.8437, 0.1461, 0.8671], ["O", 0.6113, 0.7832, 0.8984], ["O", 0.8307, 0.3457, 0.7161], ["O", 0.0945, 0.0283, 0.246], ["O", 0.5037, 0.0058, 0.9827], ["O", 0.2747, 0.3616, 0.1614], ["O", 0.4076, 0.6235, 0.5721], ["O", 0.0761, 0.1083, 0.471], ["O", 0.9976, 0.4991, 0.8307], ["O", 0.0933, 0.6961, 0.7005], ["O", 0.034, 0.4262, 0.0741], ["Ti", 0.4113, 0.0948, 0.3001], ["O", 0.9544, 0.671, 0.2634], ["O", 0.4798, 0.4294, 0.246], ["Ti", 0.4314, 0.7464, 0.6614], ["Ti", 0.2923, 0.4525, 0.546], ["O", 0.0128, 0.1814, 0.689], ["O", 0.5337, 0.2519, 0.3856], ["O", 0.127, 0.2003, 0.0016], ["O", 0.6482, 0.9595, 0.5342], ["O", 0.3425, 0.5165, 0.3919], ["O", 0.4652, 0.022, 0.4179], ["O", 0.2248, 0.6176, 0.9583], ["O", 0.2349, 0.7998, 0.1569], ["O", 0.4676, 0.4956, 0.8906], ["O", 0.5993, 0.6002, 0.4369], ["O", 0.4279, 0.7488, 0.3507], ["Al", 0.8714, 0.2034, 0.7326], ["Ti", 0.9939, 0.0134, 0.3801], ["O", 0.3787, 0.6926, 0.7943], ["O", 0.6006, 0.7204, 0.6596], ["O", 0.5389, 0.158, 0.6151], ["O", 0.9909, 0.2439, 0.2159], ["Ti", 0.759, 0.1433, 0.9988], ["O", 0.218, 0.3258, 0.5134], ["Ti", 0.5696, 0.3819, 0.9518], ["Al", 0.2067, 0.0702, 0.9427], ["Ti", 0.7768, 0.9093, 0.5797], ["Al", 0.4513, 0.6228, 0.4287], ["O", 0.0106, 0.46, 0.3404], ["O", 0.6151, 0.2102, 0.9597], ["O", 0.9758, 0.966, 0.7879], ["O", 0.9068, 0.0573, 0.0785], ["Al", 0.5126, 0.0198, 0.5611], ["O", 0.878, 0.8894, 0.3003], ["O", 0.7045, 0.4338, 0.8802], ["Ti", 0.9394, 0.7679, 0.3811], ["Ti", 0.7135, 0.6311, 0.5298], ["O", 0.3472, 0.9654, 0.2204]]}, "structure_after_r2scan": {"lattice_angstrom": [[11.629, -0.272, 0.331], [-0.272, 11.212, -0.344], [0.331, -0.344, 11.844]], "sites_fractional": [["Al", 0.84, 0.2437, 0.3197], ["O", 0.6714, 0.4378, 0.5739], ["O", 0.4206, 0.4213, 0.5793], ["O", 0.7552, 0.8603, 0.7046], ["O", 0.9175, 0.9637, 0.4719], ["O", 0.139, 0.9513, 0.5743], ["Al", 0.8431, 0.9714, 0.7845], ["Al", 0.494, 0.1343, 0.0152], ["O", 0.8476, 0.7774, 0.086], ["Ti", 0.3378, 0.5609, 0.8553], ["O", 0.3356, 0.111, 0.0134], ["O", 0.4248, 0.9467, 0.6349], ["Ti", 0.0131, 0.1868, 0.1007], ["Ti", 0.6987, 0.722, 0.7726], ["O", 0.8371, 0.5033, 0.0027], ["O", 0.4963, 0.174, 0.1741], ["O", 0.2346, 0.0335, 0.8081], ["Ti", 0.0098, 0.0456, 0.5903], ["O", 0.8638, 0.0898, 0.294], ["O", 0.8384, 0.2847, 0.4648], ["Ti", 0.2869, 0.2726, 0.0069], ["Al", 0.1988, 0.6434, 0.1168], ["O", 0.8418, 0.549, 0.4907], ["O", 0.8773, 0.4836, 0.1983], ["Al", 0.2166, 0.2115, 0.4848], ["Ti", 0.6057, 0.8838, 0.0007], ["O", 0.6429, 0.4027, 0.0926], ["O", 0.0486, 0.6118, 0.0625], ["O", 0.8358, 0.0651, 0.6532], ["O", 0.9738, 0.4815, 0.6185], ["O", 0.2383, 0.8173, 0.6789], ["O", 0.7361, 0.3008, 0.2402], ["O", 0.7597, 0.9452, 0.9121], ["O", 0.3565, 0.6249, 0.1577], ["Ti", 0.1064, 0.4647, 0.9637], ["Ti", 0.0887, 0.5461, 0.7103], ["O", 0.5073, 0.8254, 0.1167], ["O", 0.2387, 0.3864, 0.9105], ["O", 0.0029, 0.7393, 0.507], ["Ti", 0.3321, 0.4872, 0.2318], ["Ti", 0.8301, 0.9275, 0.1598], ["O", 0.8081, 0.6092, 0.7879], ["Ti", 0.5426, 0.3343, 0.5375], ["O", 0.1697, 0.5221, 0.2072], ["O", 0.2475, 0.5167, 0.7251], ["O", 0.8641, 0.25, 0.0528], ["Ti", 0.9034, 0.6337, 0.117], ["Al", 0.793, 0.3809, 0.1096], ["O", 0.4561, 0.2781, 0.9604], ["O", 0.7002, 0.9837, 0.1126], ["Al", 0.0046, 0.5767, 0.4993], ["Ti", 0.0763, 0.8006, 0.6391], ["Ti", 0.8274, 0.4026, 0.5698], ["Ti", 0.8295, 0.4713, 0.8477], ["O", 0.1496, 0.5991, 0.5635], ["Ti", 0.3817, 0.8, 0.2091], ["O", 0.7767, 0.7667, 0.4863], ["O", 0.0415, 0.9041, 0.2892], ["Ti", 0.0245, 0.4453, 0.2404], ["Ti", 0.5723, 0.3152, 0.2348], ["Al", 0.166, 0.9302, 0.1777], ["O", 0.156, 0.9235, 0.0328], ["Ti", 0.2691, 0.006, 0.6631], ["O", 0.2847, 0.1387, 0.5879], ["O", 0.2943, 0.1992, 0.3545], ["O", 0.872, 0.1221, 0.8541], ["O", 0.6131, 0.7496, 0.8973], ["O", 0.8356, 0.3386, 0.7196], ["O", 0.1012, 0.0927, 0.205], ["O", 0.5156, 0.9862, 0.9544], ["O", 0.2922, 0.3433, 0.1404], ["O", 0.3947, 0.6699, 0.5605], ["O", 0.0804, 0.1337, 0.4583], ["O", 0.0133, 0.4641, 0.8419], ["O", 0.0485, 0.6943, 0.7519], ["O", 0.0566, 0.3674, 0.0698], ["Ti", 0.3946, 0.0993, 0.2928], ["O", 0.9467, 0.682, 0.2662], ["O", 0.4774, 0.4371, 0.2303], ["Ti", 0.3853, 0.78, 0.6735], ["Ti", 0.2852, 0.4924, 0.548], ["O", 0.0292, 0.1798, 0.6755], ["O", 0.5483, 0.2953, 0.385], ["O", 0.1356, 0.1719, 0.994], ["O", 0.642, 0.9752, 0.5244], ["O", 0.3359, 0.5329, 0.3902], ["O", 0.461, 0.042, 0.4053], ["O", 0.2318, 0.6021, 0.9685], ["O", 0.2135, 0.7806, 0.1865], ["O", 0.4646, 0.5127, 0.9186], ["O", 0.5884, 0.6012, 0.4153], ["O", 0.4262, 0.7708, 0.3433], ["Al", 0.8891, 0.1994, 0.7314], ["Ti", 0.0095, 0.0621, 0.3327], ["O", 0.3929, 0.7034, 0.8028], ["O", 0.6207, 0.6676, 0.6517], ["O", 0.5381, 0.1929, 0.5966], ["O", 0.9803, 0.2806, 0.2524], ["Ti", 0.7811, 0.1038, 0.9939], ["O", 0.2006, 0.3631, 0.5216], ["Ti", 0.563, 0.4045, 0.9619], ["Al", 0.2123, 0.035, 0.9555], ["Ti", 0.7711, 0.9226, 0.555], ["Al", 0.4468, 0.6475, 0.4183], ["O", 0.0323, 0.4788, 0.3836], ["O", 0.6489, 0.173, 0.9889], ["O", 0.9766, 0.916, 0.71], ["O", 0.922, 0.0429, 0.0749], ["Al", 0.5105, 0.0458, 0.5415], ["O", 0.8048, 0.8623, 0.2966], ["O", 0.6803, 0.4099, 0.8601], ["Ti", 0.9187, 0.8015, 0.3695], ["Ti", 0.6951, 0.6172, 0.5152], ["O", 0.3147, 0.9674, 0.2282]]}, "run_times": ["r²SCAN and HSE06 on the channel's crystal in our DFT code (8 atoms): 85 s on 16 vCPUs (Intel Xeon).", "melt and quench of the insulator on the channel with PET-MAD, 10 runs (234 atoms): 508 to 1,256 s each on 16 vCPUs (AMD EPYC, Intel Xeon).", "r²SCAN relaxation of the stack in our DFT code, 10 runs (234 atoms): 165 to 894 s each on 16 vCPUs (AMD EPYC, Intel Xeon).", "melt, quench and vibrations of the glass with PET-MAD, on its energy's gradient, 6 runs (114 atoms): 4,438 to 4,756 s each on 4 vCPUs (AMD EPYC).", "r²SCAN relaxation of the glass in our DFT code, 6 runs (114 atoms): 216 to 550 s each on 16 vCPUs (AMD EPYC, Intel Xeon).", "levels of the glass in our DFT code, once with HSE06 and twice with dielectric-dependent PBE0, 6 runs (114 atoms): 362 to 529 s each on 16 vCPUs (AMD EPYC, Intel Xeon)."]}